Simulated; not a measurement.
{"formula": "TaFeRuIr", "space_group": "Pmmm", "property": "electric field gradients and quadrupole couplings", "method": {"name": "r²SCAN", "program": "dft", "known_error": "These runs use the DFT code's usual PAW data, as the ground state did."}, "notes": ["The gradients are for atoms at rest. Vzz is the tensor's principal value of largest size. A coupling is the size of eQVzz/h, for the isotope's tabulated quadrupole moment Q (Stone, IAEA, INDC(NDS)-0833, 2021).", "Spin–orbit coupling is left out, which can move the gradients at and beside Ta and Ir. In our tests it moved some heavy elements' by next to nothing, and Bi's in Bi₂Se₃ by over half.", "The gradients are those of the magnetic state, whose order, uneven filling of the orbitals or slight distortion can give a site a gradient or an asymmetry that the structure's symmetry forbids. Where it makes a site's atoms differ, the largest is given. An NQR line leaves out the hyperfine field of that order, which would split it.", "The remaining notes are on the crystal's structure and ground state.", "r²SCAN puts the magnetic metals Cr, Fe and Co too low in energy beside many of their compounds, so one that has been made can seem unstable, most of all where that element is among its competing phases.", "r²SCAN can give a metal moments that are too large, or that the real one lacks, and can choose the wrong order."], "caution": "Some of these results are doubtful; see the notes after them.", "values": {"sites": {"Ta": {"Vzz_1e21_V_per_m2": 3.89, "asymmetry": 0.11, "isotope": "181Ta", "quadrupole_coupling_size_MHz": 298, "highest_NQR_line_MHz": 63.8}, "Fe": {"Vzz_1e21_V_per_m2": 4.96, "asymmetry": 0.27}, "Ru": {"Vzz_1e21_V_per_m2": 6.55, "asymmetry": 0.94, "isotope": "101Ru", "quadrupole_coupling_size_MHz": 72.8, "highest_NQR_line_MHz": 19.5}, "Ir": {"Vzz_1e21_V_per_m2": 17.5, "asymmetry": 0.19, "Vzz_axis": "along a", "isotope": "191Ir", "quadrupole_coupling_size_MHz": 345, "highest_NQR_line_MHz": 173}}}, "structure": {"cell": {"a": 3.524, "b": 3.997, "c": 4.08}, "sites": [["Ta", "1a", 0, 0, 0], ["Fe", "1g", 0, 0.5, 0.5], ["Ru", "1f", 0.5, 0.5, 0], ["Ir", "1d", 0.5, 0, 0.5]], "relaxed_in": "r²SCAN", "starting_structure": "a calculated one from the Alexandria database"}, "ground_state": {"method": "r²SCAN", "program": "dft", "energy_above_hull_meV_per_atom": 70, "magnetic_order": "antiferromagnetic"}, "notes_on_the_results": {"notes": ["By Löwdin's projections in the DFT code, Ir's d orbitals hold 7.99 electrons, and dxy + dx²−y² − (dxz + dyz)/2 − dz² is −0.03, with z along the axis of Vzz. These counts move charge from anions to cations, so they compare only between sites with like neighbours, and to about 0.03 electron. A positive imbalance makes Vzz more positive, but uneven p orbitals, which aren't counted, often outweigh it.", "The gradient at Ir is less sure than the known error says.", "At Ta, Fe and Ru, a coarser mesh of k-points may change the gradient by up to a quarter, or by 0.04 × 10²¹ V/m² where it is small.", "Where the asymmetry is near 1, Vzz's sign and axis say little."]}, "run_times": {"this_property": ["r²SCAN single point with electric field gradients (8 atoms, 3,584 k-points, spin-polarised): 78 s on 16 vCPUs (Intel Xeon).", "r²SCAN single point with electric field gradients on a coarser k-mesh as a check (8 atoms, 1,536 k-points, spin-polarised): 73 s on 16 vCPUs (Intel Xeon).", "r²SCAN single point (8 atoms, 800 k-points, spin-polarised): 35 s on 16 vCPUs (AMD EPYC).", "Together these used 50 vCPU-minutes."]}}